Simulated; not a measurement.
{"material": "amorphous Sn₀.₆Al₀.₄O₁.₈ on GaN", "family": "amorphous insulators on GaN and silicon carbide", "design": {"channel": "GaN", "host": "Sn", "guest": "Al", "share": 0.4, "nitrogen": 0}, "what": "one periodic stack of amorphous Sn₀.₆Al₀.₄O₁.₈ and GaN(0001), with two interfaces", "formula": "Al18Ga120Sn27H18N120O90", "method": "Quenched from the melt with the learned potential PET-MAD, and partly relaxed in r²SCAN with the channel's inner planes held. The barriers use this stack's line-up, HSE06 edges for the channel, and dielectric-dependent PBE0 edges for the vibrating glass. The channel is two mirrored halves, whose backs are capped with hydrogen and face each other across a gap.", "check_against_measurements": {"summary": "Barriers for holes were compared with 18 photoemission values from three groups, mostly of simple oxides on GaN. A change of insulator within one group's values was 0.63 eV off, against 1.03 eV for predicting no change, but among the metal oxides alone it was hardly better than predicting no change. Barriers for electrons failed the same check (1.6 eV off, no better than no change), and oxynitrides, the interface's own dipole and the other properties are unchecked.", "properties": {"barrier for holes": {"bar": "missed, with an error in a change of 0.63 eV, where 0.5 was allowed and predicting no change gives 1.03", "least_change_taken_as_resolved": "0.65 eV"}}, "failed": {"barrier for electrons": "an error in a change of 1.63 eV, against a bar of 0.50 and 1.60 for predicting no change"}}, "known_limit": "Against 12 measured cases on GaN and SiC, ten of this method's conduction edges were within about 0.8 eV, as often high as low. MgO's was about 3 eV too low, and that of an oxide of Al and Ti 1.5 eV too high. So a change in the barrier for electrons between insulators was no better than predicting none.", "caveats": ["By our own rule, a cell is partly crystallised if its cations' strongest Bragg peak is over half a perfect crystal's. Glassy ones have 0.15 to 0.4 of it, and some lie between.", "The hybrid's gaps of these glasses can miss those of real films by about 2 eV either way. Silica's is 9.9 eV against a measured 8.9 (Afanas'ev and Stesmans, 2000), and MgO's barriers on GaN are 2.3 eV for holes and 0.1 for electrons, against a measured 1.2 and 2.8 (Supardan and colleagues, 2019)."], "quench_ps": 14.1, "partly_crystallised": false, "strongest_bragg_peak_of_the_cations": 0.217, "barriers_ev": {"electrons": -0.904, "holes": 1.711}, "r2scan_gap_at_one_k_point_ev": 0.808, "largest_force_left_ev_angstrom": 0.072, "structure_from_learned_potential": {"lattice_angstrom": [[9.567, 5.524, 0.0], [-9.567, 5.524, 0.0], [0.0, 0.0, 48.179]], "sites_fractional": [["Ga", 0.9998, 0.5053, 0.5818], ["Ga", 0.1712, 0.8378, 0.5811], ["Ga", 0.0031, 0.9993, 0.5834], ["Ga", 0.1651, 0.3318, 0.5834], ["Ga", 0.338, 0.6693, 0.5806], ["Ga", 0.335, 0.1679, 0.5825], ["Ga", 0.5007, 0.5005, 0.5821], ["Ga", 0.6674, 0.8324, 0.5817], ["Ga", 0.506, 0.003, 0.5829], ["Ga", 0.6661, 0.3337, 0.584], ["Ga", 0.8359, 0.6679, 0.5838], ["Ga", 0.8372, 0.1694, 0.5841], ["N", 0.1704, 0.6697, 0.5684], ["N", 0.3389, 0.004, 0.569], ["N", 0.1668, 0.1671, 0.5695], ["N", 0.332, 0.4971, 0.5688], ["N", 0.5035, 0.8342, 0.568], ["N", 0.4988, 0.3339, 0.5686], ["N", 0.6689, 0.6662, 0.5692], ["N", 0.8362, 0.0011, 0.5699], ["N", 0.673, 0.171, 0.5694], ["N", 0.8325, 0.5015, 0.5693], ["N", 0.0013, 0.8344, 0.5685], ["N", 0.0006, 0.3368, 0.5696], ["Ga", 0.1671, 0.667, 0.5283], ["Ga", 0.3346, 0.0009, 0.5287], ["Ga", 0.1667, 0.1667, 0.529], ["Ga", 0.333, 0.4988, 0.5286], ["Ga", 0.5006, 0.8338, 0.5282], ["Ga", 0.5, 0.3332, 0.5288], ["Ga", 0.6673, 0.6664, 0.5288], ["Ga", 0.8341, 0.0006, 0.5292], ["Ga", 0.668, 0.1678, 0.5292], ["Ga", 0.8326, 0.5, 0.5291], ["Ga", 0.9996, 0.8334, 0.5287], ["Ga", 0.9997, 0.3334, 0.5291], ["N", 0.0, 0.5, 0.5152], ["N", 0.1667, 0.8333, 0.5152], ["N", 0.0, 0.0, 0.5152], ["N", 0.1667, 0.3333, 0.5152], ["N", 0.3333, 0.6667, 0.5152], ["N", 0.3333, 0.1667, 0.5152], ["N", 0.5, 0.5, 0.5152], ["N", 0.6667, 0.8333, 0.5152], ["N", 0.5, 0.0, 0.5152], ["N", 0.6667, 0.3333, 0.5152], ["N", 0.8333, 0.6667, 0.5152], ["N", 0.8333, 0.1667, 0.5152], ["Ga", 0.0, 0.5, 0.4745], ["Ga", 0.1667, 0.8333, 0.4745], ["Ga", 0.0, 0.0, 0.4745], ["Ga", 0.1667, 0.3333, 0.4745], ["Ga", 0.3333, 0.6667, 0.4745], ["Ga", 0.3333, 0.1667, 0.4745], ["Ga", 0.5, 0.5, 0.4745], ["Ga", 0.6667, 0.8333, 0.4745], ["Ga", 0.5, 0.0, 0.4745], ["Ga", 0.6667, 0.3333, 0.4745], ["Ga", 0.8333, 0.6667, 0.4745], ["Ga", 0.8333, 0.1667, 0.4745], ["N", 0.1667, 0.6667, 0.4613], ["N", 0.3333, 1.0, 0.4613], ["N", 0.1667, 0.1667, 0.4613], ["N", 0.3333, 0.5, 0.4613], ["N", 0.5, 0.8333, 0.4613], ["N", 0.5, 0.3333, 0.4613], ["N", 0.6667, 0.6667, 0.4613], ["N", 0.8333, 1.0, 0.4613], ["N", 0.6667, 0.1667, 0.4613], ["N", 0.8333, 0.5, 0.4613], ["N", 0.0, 0.8333, 0.4613], ["N", 1.0, 0.3333, 0.4613], ["Ga", 0.1667, 0.6667, 0.4206], ["Ga", 0.3333, 1.0, 0.4206], ["Ga", 0.1667, 0.1667, 0.4206], ["Ga", 0.3333, 0.5, 0.4206], ["Ga", 0.5, 0.8333, 0.4206], ["Ga", 0.5, 0.3333, 0.4206], ["Ga", 0.6667, 0.6667, 0.4206], ["Ga", 0.8333, 1.0, 0.4206], ["Ga", 0.6667, 0.1667, 0.4206], ["Ga", 0.8333, 0.5, 0.4206], ["Ga", 0.0, 0.8333, 0.4206], ["Ga", 1.0, 0.3333, 0.4206], ["N", 0.0, 0.5, 0.4074], ["N", 0.1667, 0.8333, 0.4074], ["N", 0.0, 0.0, 0.4074], ["N", 0.1667, 0.3333, 0.4074], ["N", 0.3333, 0.6667, 0.4074], ["N", 0.3333, 0.1667, 0.4074], ["N", 0.5, 0.5, 0.4074], ["N", 0.6667, 0.8333, 0.4074], ["N", 0.5, 0.0, 0.4074], ["N", 0.6667, 0.3333, 0.4074], ["N", 0.8333, 0.6667, 0.4074], ["N", 0.8333, 0.1667, 0.4074], ["Ga", 0.0, 0.5, 0.3667], ["Ga", 0.1667, 0.8333, 0.3667], ["Ga", 0.0, 0.0, 0.3667], ["Ga", 0.1667, 0.3333, 0.3667], ["Ga", 0.3333, 0.6667, 0.3667], ["Ga", 0.3333, 0.1667, 0.3667], ["Ga", 0.5, 0.5, 0.3667], ["Ga", 0.6667, 0.8333, 0.3667], ["Ga", 0.5, 0.0, 0.3667], ["Ga", 0.6667, 0.3333, 0.3667], ["Ga", 0.8333, 0.6667, 0.3667], ["Ga", 0.8333, 0.1667, 0.3667], ["N", 0.1667, 0.6667, 0.3534], ["N", 0.3333, 1.0, 0.3534], ["N", 0.1667, 0.1667, 0.3534], ["N", 0.3333, 0.5, 0.3534], ["N", 0.5, 0.8333, 0.3534], ["N", 0.5, 0.3333, 0.3534], ["N", 0.6667, 0.6667, 0.3534], ["N", 0.8333, 1.0, 0.3534], ["N", 0.6667, 0.1667, 0.3534], ["N", 0.8333, 0.5, 0.3534], ["N", 0.0, 0.8333, 0.3534], ["N", 1.0, 0.3333, 0.3534], ["H", 0.3333, 1.0, 0.3323], ["H", 0.1667, 0.1667, 0.3323], ["H", 0.3333, 0.5, 0.3323], ["H", 0.5, 0.8333, 0.3323], ["H", 0.6667, 0.6667, 0.3323], ["H", 0.6667, 0.1667, 0.3323], ["H", 0.8333, 0.5, 0.3323], ["H", 0.0, 0.8333, 0.3323], ["H", 1.0, 0.3333, 0.3323], ["Ga", 0.0064, 0.5053, 0.0001], ["Ga", 0.1704, 0.8362, 0.0006], ["Ga", 0.9986, 0.9968, 0.9999], ["Ga", 0.1711, 0.3326, 0.9987], ["Ga", 0.3363, 0.6708, 0.9988], ["Ga", 0.3384, 0.1698, 0.0013], ["Ga", 0.5057, 0.5044, 0.0011], ["Ga", 0.6718, 0.8336, 0.001], ["Ga", 0.5013, 0.0003, 0.0005], ["Ga", 0.6716, 0.3359, 0.0011], ["Ga", 0.8378, 0.6649, 0.0009], ["Ga", 0.84, 0.1706, 0.0002], ["N", 0.1716, 0.6688, 0.0138], ["N", 0.336, 0.003, 0.0143], ["N", 0.1668, 0.1644, 0.0129], ["N", 0.3342, 0.5018, 0.0126], ["N", 0.5045, 0.8345, 0.0133], ["N", 0.506, 0.3376, 0.0143], ["N", 0.6721, 0.6676, 0.0144], ["N", 0.8355, 0.0031, 0.0136], ["N", 0.6711, 0.167, 0.0131], ["N", 0.8378, 0.4995, 0.0142], ["N", 0.0029, 0.8351, 0.0139], ["N", 0.0071, 0.3374, 0.0129], ["Ga", 0.1676, 0.6668, 0.0538], ["Ga", 0.3334, 0.0002, 0.0541], ["Ga", 0.1664, 0.1662, 0.0535], ["Ga", 0.3328, 0.5003, 0.0533], ["Ga", 0.5003, 0.8332, 0.0536], ["Ga", 0.5011, 0.3341, 0.0542], ["Ga", 0.6675, 0.6666, 0.0542], ["Ga", 0.8337, 0.0005, 0.0539], ["Ga", 0.6673, 0.1664, 0.0537], ["Ga", 0.834, 0.5, 0.0541], ["Ga", 0.0007, 0.8339, 0.0539], ["Ga", 0.0015, 0.3343, 0.0534], ["N", 0.0, 0.5, 0.0672], ["N", 0.1667, 0.8333, 0.0672], ["N", 0.0, 0.0, 0.0672], ["N", 0.1667, 0.3333, 0.0672], ["N", 0.3333, 0.6667, 0.0672], ["N", 0.3333, 0.1667, 0.0672], ["N", 0.5, 0.5, 0.0672], ["N", 0.6667, 0.8333, 0.0672], ["N", 0.5, 0.0, 0.0672], ["N", 0.6667, 0.3333, 0.0672], ["N", 0.8333, 0.6667, 0.0672], ["N", 0.8333, 0.1667, 0.0672], ["Ga", 0.0, 0.5, 0.1078], ["Ga", 0.1667, 0.8333, 0.1078], ["Ga", 0.0, 0.0, 0.1078], ["Ga", 0.1667, 0.3333, 0.1078], ["Ga", 0.3333, 0.6667, 0.1078], ["Ga", 0.3333, 0.1667, 0.1078], ["Ga", 0.5, 0.5, 0.1078], ["Ga", 0.6667, 0.8333, 0.1078], ["Ga", 0.5, 0.0, 0.1078], ["Ga", 0.6667, 0.3333, 0.1078], ["Ga", 0.8333, 0.6667, 0.1078], ["Ga", 0.8333, 0.1667, 0.1078], ["N", 0.1667, 0.6667, 0.1211], ["N", 0.3333, 1.0, 0.1211], ["N", 0.1667, 0.1667, 0.1211], ["N", 0.3333, 0.5, 0.1211], ["N", 0.5, 0.8333, 0.1211], ["N", 0.5, 0.3333, 0.1211], ["N", 0.6667, 0.6667, 0.1211], ["N", 0.8333, 1.0, 0.1211], ["N", 0.6667, 0.1667, 0.1211], ["N", 0.8333, 0.5, 0.1211], ["N", 0.0, 0.8333, 0.1211], ["N", 1.0, 0.3333, 0.1211], ["Ga", 0.1667, 0.6667, 0.1617], ["Ga", 0.3333, 1.0, 0.1617], ["Ga", 0.1667, 0.1667, 0.1617], ["Ga", 0.3333, 0.5, 0.1617], ["Ga", 0.5, 0.8333, 0.1617], ["Ga", 0.5, 0.3333, 0.1617], ["Ga", 0.6667, 0.6667, 0.1617], ["Ga", 0.8333, 1.0, 0.1617], ["Ga", 0.6667, 0.1667, 0.1617], ["Ga", 0.8333, 0.5, 0.1617], ["Ga", 0.0, 0.8333, 0.1617], ["Ga", 1.0, 0.3333, 0.1617], ["N", 0.0, 0.5, 0.175], ["N", 0.1667, 0.8333, 0.175], ["N", 0.0, 0.0, 0.175], ["N", 0.1667, 0.3333, 0.175], ["N", 0.3333, 0.6667, 0.175], ["N", 0.3333, 0.1667, 0.175], ["N", 0.5, 0.5, 0.175], ["N", 0.6667, 0.8333, 0.175], ["N", 0.5, 0.0, 0.175], ["N", 0.6667, 0.3333, 0.175], ["N", 0.8333, 0.6667, 0.175], ["N", 0.8333, 0.1667, 0.175], ["Ga", 0.0, 0.5, 0.2156], ["Ga", 0.1667, 0.8333, 0.2156], ["Ga", 0.0, 0.0, 0.2156], ["Ga", 0.1667, 0.3333, 0.2156], ["Ga", 0.3333, 0.6667, 0.2156], ["Ga", 0.3333, 0.1667, 0.2156], ["Ga", 0.5, 0.5, 0.2156], ["Ga", 0.6667, 0.8333, 0.2156], ["Ga", 0.5, 0.0, 0.2156], ["Ga", 0.6667, 0.3333, 0.2156], ["Ga", 0.8333, 0.6667, 0.2156], ["Ga", 0.8333, 0.1667, 0.2156], ["N", 0.1667, 0.6667, 0.2289], ["N", 0.3333, 1.0, 0.2289], ["N", 0.1667, 0.1667, 0.2289], ["N", 0.3333, 0.5, 0.2289], ["N", 0.5, 0.8333, 0.2289], ["N", 0.5, 0.3333, 0.2289], ["N", 0.6667, 0.6667, 0.2289], ["N", 0.8333, 1.0, 0.2289], ["N", 0.6667, 0.1667, 0.2289], ["N", 0.8333, 0.5, 0.2289], ["N", 0.0, 0.8333, 0.2289], ["N", 1.0, 0.3333, 0.2289], ["H", 0.3333, 1.0, 0.2501], ["H", 0.1667, 0.1667, 0.2501], ["H", 0.3333, 0.5, 0.2501], ["H", 0.5, 0.8333, 0.2501], ["H", 0.6667, 0.6667, 0.2501], ["H", 0.6667, 0.1667, 0.2501], ["H", 0.8333, 0.5, 0.2501], ["H", 0.0, 0.8333, 0.2501], ["H", 1.0, 0.3333, 0.2501], ["O", 0.6905, 0.922, 0.7194], ["O", 0.2579, 0.1033, 0.7256], ["O", 0.2033, 0.9618, 0.8683], ["O", 0.3651, 0.0103, 0.9193], ["Al", 0.7335, 0.691, 0.8819], ["Al", 0.3719, 0.869, 0.8131], ["Al", 0.3643, 0.3523, 0.9448], ["O", 0.7248, 0.3501, 0.8179], ["Sn", 0.7012, 0.9217, 0.8359], ["Sn", 0.1867, 0.0055, 0.6449], ["Sn", 0.3257, 0.8217, 0.6828], ["O", 0.4827, 0.352, 0.6691], ["Sn", 0.4283, 0.6158, 0.8459], ["Sn", 0.1092, 0.5364, 0.8345], ["Al", 0.6188, 0.2508, 0.7457], ["O", 0.9557, 0.1689, 0.6982], ["O", 0.5661, 0.3445, 0.7238], ["Sn", 0.9116, 0.195, 0.8747], ["O", 0.6943, 0.5105, 0.8783], ["O", 0.9458, 0.8806, 0.7137], ["Sn", 0.1651, 0.9458, 0.9107], ["O", 0.5204, 0.9929, 0.6193], ["O", 0.0603, 0.3809, 0.6696], ["Al", 0.7281, 0.5184, 0.7301], ["Al", 0.5155, 0.3756, 0.8825], ["Sn", 0.5082, 0.656, 0.6451], ["O", 0.4745, 0.0009, 0.9632], ["O", 0.247, 0.3277, 0.7156], ["O", 0.4713, 0.3237, 0.9177], ["O", 0.4331, 0.0309, 0.8298], ["Sn", 0.2117, 0.4808, 0.7012], ["O", 0.0297, 0.8364, 0.8109], ["O", 0.2877, 0.8499, 0.7786], ["Al", 0.0288, 0.7005, 0.6382], ["O", 0.9855, 0.5889, 0.8584], ["O", 0.1821, 0.8227, 0.7176], ["Sn", 0.508, 0.1777, 0.9403], ["O", 0.3543, 0.4938, 0.9238], ["O", 0.8004, 0.3051, 0.8725], ["O", 0.2682, 0.4837, 0.8213], ["Sn", 0.3882, 0.2776, 0.7025], ["Al", 0.0178, 0.6782, 0.9408], ["O", 0.4169, 0.4581, 0.8711], ["O", 0.257, 0.589, 0.8693], ["Sn", 0.1582, 0.2635, 0.8308], ["Al", 0.8314, 0.3882, 0.789], ["O", 0.8989, 0.0491, 0.8494], ["Sn", 0.5145, 0.6876, 0.9393], ["O", 0.0029, 0.5348, 0.7986], ["O", 0.8814, 0.2023, 0.9616], ["O", 0.4923, 0.5107, 0.9632], ["O", 0.1361, 0.3305, 0.6217], ["O", 0.2071, 0.7467, 0.8286], ["Al", 0.6396, 0.0336, 0.7054], ["O", 0.6732, 0.1736, 0.921], ["O", 0.6296, 0.7328, 0.8581], ["O", 0.0239, 0.3275, 0.9123], ["O", 0.1736, 0.8187, 0.9633], ["O", 0.5037, 0.225, 0.8661], ["Sn", 0.9959, 0.1789, 0.6528], ["Sn", 0.0473, 0.7923, 0.8488], ["Al", 0.8329, 0.7984, 0.9446], ["O", 0.6849, 0.8086, 0.9633], ["Sn", 0.0763, 0.7318, 0.7843], ["O", 0.4606, 0.9656, 0.7126], ["O", 0.1547, 0.6741, 0.6614], ["O", 0.6823, 0.3247, 0.9625], ["O", 0.3468, 0.6504, 0.6185], ["O", 0.5105, 0.8523, 0.9196], ["O", 0.33, 0.5205, 0.665], ["O", 0.4782, 0.1197, 0.7629], ["O", 0.1475, 0.1334, 0.6721], ["O", 0.1844, 0.3016, 0.9605], ["Al", 0.4945, 0.3346, 0.6341], ["O", 0.7501, 0.4157, 0.7596], ["O", 0.0154, 0.9995, 0.6222], ["Sn", 0.8774, 0.0898, 0.7873], ["O", 0.6528, 0.0284, 0.8696], ["O", 0.4988, 0.4942, 0.621], ["O", 0.87, 0.2621, 0.7745], ["O", 0.018, 0.5434, 0.6197], ["O", 0.9546, 0.9766, 0.9616], ["Al", 0.9983, 0.7472, 0.7172], ["O", 0.9749, 0.8081, 0.9234], ["Sn", 0.6438, 0.1861, 0.8421], ["O", 0.6932, 0.7165, 0.9165], ["Sn", 0.225, 0.4285, 0.8933], ["O", 0.8376, 0.0597, 0.9098], ["O", 0.8908, 0.511, 0.9155], ["O", 0.0083, 0.8236, 0.6616], ["Sn", 0.6654, 0.9945, 0.6426], ["O", 0.3342, 0.1796, 0.6215], ["O", 0.3598, 0.7061, 0.9606], ["Al", 0.8412, 0.48, 0.8802], ["O", 0.842, 0.973, 0.6601], ["O", 0.3736, 0.2118, 0.964], ["O", 0.0694, 0.4483, 0.7305], ["O", 0.8672, 0.6949, 0.6215], ["O", 0.8594, 0.6726, 0.9634], ["O", 0.7145, 0.1847, 0.728], ["Sn", 0.8535, 0.3468, 0.9394], ["O", 0.1763, 0.7564, 0.9168], ["Al", 0.3445, 0.1027, 0.8485], ["Sn", 0.0688, 0.0903, 0.7139], ["O", 0.6685, 0.8182, 0.6205], ["O", 0.1672, 0.8459, 0.6189], ["O", 0.7684, 0.8946, 0.7992], ["O", 0.0744, 0.1817, 0.7966], ["Sn", 0.9187, 0.2579, 0.7319], ["O", 0.5055, 0.8234, 0.6648], ["O", 0.298, 0.2088, 0.8325], ["O", 0.9586, 0.1096, 0.7481], ["O", 0.6386, 0.3373, 0.6203], ["O", 0.3228, 0.6787, 0.7093], ["Sn", 0.3325, 0.9704, 0.7407], ["O", 0.8439, 0.1523, 0.6227], ["O", 0.0081, 0.3321, 0.8401], ["O", 0.7118, 0.0883, 0.8162], ["O", 0.9642, 0.7154, 0.7535], ["O", 0.9007, 0.7911, 0.8703], ["O", 0.9993, 0.5173, 0.9617], ["Sn", 0.0108, 0.1498, 0.9379], ["O", 0.1298, 0.2493, 0.8732], ["O", 0.3217, 0.9935, 0.67], ["O", 0.8623, 0.5893, 0.7062], ["O", 0.4782, 0.797, 0.8252], ["O", 0.6932, 0.1144, 0.6741], ["O", 0.6947, 0.7068, 0.6667], ["Al", 0.8593, 0.8296, 0.6439], ["Sn", 0.7323, 0.7849, 0.7058], ["Al", 0.3349, 0.8464, 0.9409], ["O", 0.6579, 0.6284, 0.7314], ["Sn", 0.17, 0.5183, 0.6394], ["Al", 0.6523, 0.0116, 0.907], ["O", 0.1597, 0.123, 0.9193]]}, "structure_after_r2scan": {"lattice_angstrom": [[9.567, 5.524, 0.0], [-9.567, 5.524, 0.0], [0.0, 0.0, 48.179]], "sites_fractional": [["Ga", 0.9963, 0.5026, 0.581], ["Ga", 0.1683, 0.8353, 0.5806], ["Ga", 0.0021, 0.0004, 0.583], ["Ga", 0.1631, 0.3305, 0.5824], ["Ga", 0.3342, 0.6667, 0.5805], ["Ga", 0.3325, 0.1656, 0.5823], ["Ga", 0.4977, 0.4981, 0.5818], ["Ga", 0.6639, 0.8296, 0.5817], ["Ga", 0.5032, 0.0007, 0.5826], ["Ga", 0.6636, 0.3323, 0.5839], ["Ga", 0.8324, 0.6666, 0.583], ["Ga", 0.8334, 0.1668, 0.5839], ["N", 0.1675, 0.6676, 0.5683], ["N", 0.3362, 0.0018, 0.569], ["N", 0.1659, 0.1664, 0.5691], ["N", 0.3303, 0.4961, 0.5687], ["N", 0.5004, 0.8318, 0.5682], ["N", 0.4963, 0.3319, 0.5686], ["N", 0.6655, 0.6643, 0.5691], ["N", 0.8333, 0.9986, 0.5701], ["N", 0.67, 0.1691, 0.5695], ["N", 0.8295, 0.5001, 0.5691], ["N", 0.9991, 0.8342, 0.5686], ["N", 0.9973, 0.3341, 0.5694], ["Ga", 0.1669, 0.6669, 0.5281], ["Ga", 0.3344, 0.0008, 0.5286], ["Ga", 0.1668, 0.1667, 0.5287], ["Ga", 0.3329, 0.4989, 0.5284], ["Ga", 0.5003, 0.8336, 0.5282], ["Ga", 0.4997, 0.333, 0.5286], ["Ga", 0.6668, 0.6663, 0.5286], ["Ga", 0.8336, 0.0002, 0.5291], ["Ga", 0.6677, 0.1676, 0.5292], ["Ga", 0.832, 0.4998, 0.5288], ["Ga", 0.9994, 0.8336, 0.5285], ["Ga", 0.9992, 0.333, 0.5288], ["N", 0.0, 0.5, 0.5152], ["N", 0.1667, 0.8333, 0.5152], ["N", 0.0, 0.0, 0.5152], ["N", 0.1667, 0.3333, 0.5152], ["N", 0.3333, 0.6667, 0.5152], ["N", 0.3333, 0.1667, 0.5152], ["N", 0.5, 0.5, 0.5152], ["N", 0.6667, 0.8333, 0.5152], ["N", 0.5, 0.0, 0.5152], ["N", 0.6667, 0.3333, 0.5152], ["N", 0.8333, 0.6667, 0.5152], ["N", 0.8333, 0.1667, 0.5152], ["Ga", 0.0, 0.5, 0.4745], ["Ga", 0.1667, 0.8333, 0.4745], ["Ga", 0.0, 0.0, 0.4745], ["Ga", 0.1667, 0.3333, 0.4745], ["Ga", 0.3333, 0.6667, 0.4745], ["Ga", 0.3333, 0.1667, 0.4745], ["Ga", 0.5, 0.5, 0.4745], ["Ga", 0.6667, 0.8333, 0.4745], ["Ga", 0.5, 0.0, 0.4745], ["Ga", 0.6667, 0.3333, 0.4745], ["Ga", 0.8333, 0.6667, 0.4745], ["Ga", 0.8333, 0.1667, 0.4745], ["N", 0.1667, 0.6667, 0.4613], ["N", 0.3333, 1.0, 0.4613], ["N", 0.1667, 0.1667, 0.4613], ["N", 0.3333, 0.5, 0.4613], ["N", 0.5, 0.8333, 0.4613], ["N", 0.5, 0.3333, 0.4613], ["N", 0.6667, 0.6667, 0.4613], ["N", 0.8333, 1.0, 0.4613], ["N", 0.6667, 0.1667, 0.4613], ["N", 0.8333, 0.5, 0.4613], ["N", 0.0, 0.8333, 0.4613], ["N", 1.0, 0.3333, 0.4613], ["Ga", 0.1667, 0.6667, 0.4206], ["Ga", 0.3333, 1.0, 0.4206], ["Ga", 0.1667, 0.1667, 0.4206], ["Ga", 0.3333, 0.5, 0.4206], ["Ga", 0.5, 0.8333, 0.4206], ["Ga", 0.5, 0.3333, 0.4206], ["Ga", 0.6667, 0.6667, 0.4206], ["Ga", 0.8333, 1.0, 0.4206], ["Ga", 0.6667, 0.1667, 0.4206], ["Ga", 0.8333, 0.5, 0.4206], ["Ga", 0.0, 0.8333, 0.4206], ["Ga", 1.0, 0.3333, 0.4206], ["N", 0.0, 0.5, 0.4074], ["N", 0.1667, 0.8333, 0.4074], ["N", 0.0, 0.0, 0.4074], ["N", 0.1667, 0.3333, 0.4074], ["N", 0.3333, 0.6667, 0.4074], ["N", 0.3333, 0.1667, 0.4074], ["N", 0.5, 0.5, 0.4074], ["N", 0.6667, 0.8333, 0.4074], ["N", 0.5, 0.0, 0.4074], ["N", 0.6667, 0.3333, 0.4074], ["N", 0.8333, 0.6667, 0.4074], ["N", 0.8333, 0.1667, 0.4074], ["Ga", 0.0, 0.5, 0.3667], ["Ga", 0.1667, 0.8333, 0.3667], ["Ga", 0.0, 0.0, 0.3667], ["Ga", 0.1667, 0.3333, 0.3667], ["Ga", 0.3333, 0.6667, 0.3667], ["Ga", 0.3333, 0.1667, 0.3667], ["Ga", 0.5, 0.5, 0.3667], ["Ga", 0.6667, 0.8333, 0.3667], ["Ga", 0.5, 0.0, 0.3667], ["Ga", 0.6667, 0.3333, 0.3667], ["Ga", 0.8333, 0.6667, 0.3667], ["Ga", 0.8333, 0.1667, 0.3667], ["N", 0.1667, 0.6667, 0.3534], ["N", 0.3333, 1.0, 0.3534], ["N", 0.1667, 0.1667, 0.3534], ["N", 0.3333, 0.5, 0.3534], ["N", 0.5, 0.8333, 0.3534], ["N", 0.5, 0.3333, 0.3534], ["N", 0.6667, 0.6667, 0.3534], ["N", 0.8333, 1.0, 0.3534], ["N", 0.6667, 0.1667, 0.3534], ["N", 0.8333, 0.5, 0.3534], ["N", 0.0, 0.8333, 0.3534], ["N", 1.0, 0.3333, 0.3534], ["H", 0.3333, 1.0, 0.3323], ["H", 0.1667, 0.1667, 0.3323], ["H", 0.3333, 0.5, 0.3323], ["H", 0.5, 0.8333, 0.3323], ["H", 0.6667, 0.6667, 0.3323], ["H", 0.6667, 0.1667, 0.3323], ["H", 0.8333, 0.5, 0.3323], ["H", 0.0, 0.8333, 0.3323], ["H", 1.0, 0.3333, 0.3323], ["Ga", 0.0037, 0.5045, 0.9999], ["Ga", 0.1676, 0.8353, 0.0005], ["Ga", 0.9957, 0.9955, 0.9998], ["Ga", 0.1681, 0.3315, 0.9986], ["Ga", 0.3331, 0.6697, 0.9991], ["Ga", 0.335, 0.1689, 0.0016], ["Ga", 0.5029, 0.5037, 0.0011], ["Ga", 0.6691, 0.8329, 0.0009], ["Ga", 0.4981, 0.9991, 0.0004], ["Ga", 0.6683, 0.3351, 0.0012], ["Ga", 0.8351, 0.664, 0.0008], ["Ga", 0.8368, 0.1697, 0.0004], ["N", 0.1688, 0.6681, 0.0136], ["N", 0.3333, 0.0021, 0.0141], ["N", 0.1637, 0.1635, 0.0128], ["N", 0.3315, 0.5008, 0.0125], ["N", 0.502, 0.8339, 0.0131], ["N", 0.5032, 0.337, 0.0141], ["N", 0.6698, 0.667, 0.0142], ["N", 0.8332, 0.0023, 0.0134], ["N", 0.668, 0.166, 0.0129], ["N", 0.8353, 0.4987, 0.014], ["N", 0.0003, 0.8341, 0.0137], ["N", 0.0046, 0.3368, 0.0126], ["Ga", 0.1671, 0.6667, 0.0539], ["Ga", 0.333, 0.0, 0.0542], ["Ga", 0.1658, 0.1661, 0.0537], ["Ga", 0.3324, 0.5001, 0.0534], ["Ga", 0.5001, 0.8333, 0.0537], ["Ga", 0.5008, 0.3342, 0.0543], ["Ga", 0.6673, 0.6665, 0.0543], ["Ga", 0.8333, 0.0004, 0.054], ["Ga", 0.6668, 0.1662, 0.0538], ["Ga", 0.8338, 0.5, 0.0542], ["Ga", 0.0003, 0.8338, 0.054], ["Ga", 0.0013, 0.3344, 0.0535], ["N", 0.0, 0.5, 0.0672], ["N", 0.1667, 0.8333, 0.0672], ["N", 0.0, 0.0, 0.0672], ["N", 0.1667, 0.3333, 0.0672], ["N", 0.3333, 0.6667, 0.0672], ["N", 0.3333, 0.1667, 0.0672], ["N", 0.5, 0.5, 0.0672], ["N", 0.6667, 0.8333, 0.0672], ["N", 0.5, 0.0, 0.0672], ["N", 0.6667, 0.3333, 0.0672], ["N", 0.8333, 0.6667, 0.0672], ["N", 0.8333, 0.1667, 0.0672], ["Ga", 0.0, 0.5, 0.1078], ["Ga", 0.1667, 0.8333, 0.1078], ["Ga", 0.0, 0.0, 0.1078], ["Ga", 0.1667, 0.3333, 0.1078], ["Ga", 0.3333, 0.6667, 0.1078], ["Ga", 0.3333, 0.1667, 0.1078], ["Ga", 0.5, 0.5, 0.1078], ["Ga", 0.6667, 0.8333, 0.1078], ["Ga", 0.5, 0.0, 0.1078], ["Ga", 0.6667, 0.3333, 0.1078], ["Ga", 0.8333, 0.6667, 0.1078], ["Ga", 0.8333, 0.1667, 0.1078], ["N", 0.1667, 0.6667, 0.1211], ["N", 0.3333, 1.0, 0.1211], ["N", 0.1667, 0.1667, 0.1211], ["N", 0.3333, 0.5, 0.1211], ["N", 0.5, 0.8333, 0.1211], ["N", 0.5, 0.3333, 0.1211], ["N", 0.6667, 0.6667, 0.1211], ["N", 0.8333, 1.0, 0.1211], ["N", 0.6667, 0.1667, 0.1211], ["N", 0.8333, 0.5, 0.1211], ["N", 0.0, 0.8333, 0.1211], ["N", 1.0, 0.3333, 0.1211], ["Ga", 0.1667, 0.6667, 0.1617], ["Ga", 0.3333, 1.0, 0.1617], ["Ga", 0.1667, 0.1667, 0.1617], ["Ga", 0.3333, 0.5, 0.1617], ["Ga", 0.5, 0.8333, 0.1617], ["Ga", 0.5, 0.3333, 0.1617], ["Ga", 0.6667, 0.6667, 0.1617], ["Ga", 0.8333, 1.0, 0.1617], ["Ga", 0.6667, 0.1667, 0.1617], ["Ga", 0.8333, 0.5, 0.1617], ["Ga", 0.0, 0.8333, 0.1617], ["Ga", 1.0, 0.3333, 0.1617], ["N", 0.0, 0.5, 0.175], ["N", 0.1667, 0.8333, 0.175], ["N", 0.0, 0.0, 0.175], ["N", 0.1667, 0.3333, 0.175], ["N", 0.3333, 0.6667, 0.175], ["N", 0.3333, 0.1667, 0.175], ["N", 0.5, 0.5, 0.175], ["N", 0.6667, 0.8333, 0.175], ["N", 0.5, 0.0, 0.175], ["N", 0.6667, 0.3333, 0.175], ["N", 0.8333, 0.6667, 0.175], ["N", 0.8333, 0.1667, 0.175], ["Ga", 0.0, 0.5, 0.2156], ["Ga", 0.1667, 0.8333, 0.2156], ["Ga", 0.0, 0.0, 0.2156], ["Ga", 0.1667, 0.3333, 0.2156], ["Ga", 0.3333, 0.6667, 0.2156], ["Ga", 0.3333, 0.1667, 0.2156], ["Ga", 0.5, 0.5, 0.2156], ["Ga", 0.6667, 0.8333, 0.2156], ["Ga", 0.5, 0.0, 0.2156], ["Ga", 0.6667, 0.3333, 0.2156], ["Ga", 0.8333, 0.6667, 0.2156], ["Ga", 0.8333, 0.1667, 0.2156], ["N", 0.1667, 0.6667, 0.2289], ["N", 0.3333, 1.0, 0.2289], ["N", 0.1667, 0.1667, 0.2289], ["N", 0.3333, 0.5, 0.2289], ["N", 0.5, 0.8333, 0.2289], ["N", 0.5, 0.3333, 0.2289], ["N", 0.6667, 0.6667, 0.2289], ["N", 0.8333, 1.0, 0.2289], ["N", 0.6667, 0.1667, 0.2289], ["N", 0.8333, 0.5, 0.2289], ["N", 0.0, 0.8333, 0.2289], ["N", 1.0, 0.3333, 0.2289], ["H", 0.3333, 1.0, 0.2501], ["H", 0.1667, 0.1667, 0.2501], ["H", 0.3333, 0.5, 0.2501], ["H", 0.5, 0.8333, 0.2501], ["H", 0.6667, 0.6667, 0.2501], ["H", 0.6667, 0.1667, 0.2501], ["H", 0.8333, 0.5, 0.2501], ["H", 0.0, 0.8333, 0.2501], ["H", 1.0, 0.3333, 0.2501], ["O", 0.6691, 0.8994, 0.7199], ["O", 0.2349, 0.0821, 0.7258], ["O", 0.1887, 0.9548, 0.8683], ["O", 0.3556, 0.0073, 0.9192], ["Al", 0.7171, 0.6806, 0.8819], ["Al", 0.3546, 0.8566, 0.813], ["Al", 0.3573, 0.3504, 0.945], ["O", 0.7067, 0.3358, 0.8174], ["Sn", 0.6833, 0.9103, 0.8366], ["Sn", 0.18, 0.9978, 0.6446], ["Sn", 0.3087, 0.805, 0.6832], ["O", 0.47, 0.3449, 0.6689], ["Sn", 0.4102, 0.6045, 0.8457], ["Sn", 0.0899, 0.5233, 0.8345], ["Al", 0.5948, 0.2269, 0.7454], ["O", 0.9408, 0.152, 0.6979], ["O", 0.5396, 0.3145, 0.7223], ["Sn", 0.8993, 0.1882, 0.8747], ["O", 0.6791, 0.5005, 0.8782], ["O", 0.9236, 0.8602, 0.7137], ["Sn", 0.1556, 0.9422, 0.911], ["O", 0.5144, 0.9876, 0.6192], ["O", 0.0466, 0.362, 0.6686], ["Al", 0.6944, 0.4892, 0.7291], ["Al", 0.5008, 0.3659, 0.8823], ["Sn", 0.4923, 0.6453, 0.6448], ["O", 0.4666, 0.9974, 0.9629], ["O", 0.2335, 0.313, 0.7157], ["O", 0.4589, 0.317, 0.9176], ["O", 0.4149, 0.019, 0.8295], ["Sn", 0.1941, 0.4613, 0.701], ["O", 0.0184, 0.8295, 0.8119], ["O", 0.2681, 0.8325, 0.779], ["Al", 0.0183, 0.6933, 0.6376], ["O", 0.9679, 0.5775, 0.8583], ["O", 0.1586, 0.802, 0.7184], ["Sn", 0.4984, 0.1736, 0.9405], ["O", 0.3473, 0.4902, 0.9233], ["O", 0.7872, 0.2962, 0.8719], ["O", 0.2523, 0.4741, 0.8207], ["Sn", 0.3607, 0.2496, 0.7], ["Al", 0.0092, 0.6748, 0.9409], ["O", 0.4012, 0.4463, 0.8703], ["O", 0.2398, 0.575, 0.8692], ["Sn", 0.1448, 0.2556, 0.8299], ["Al", 0.8117, 0.3735, 0.7882], ["O", 0.8788, 0.0366, 0.8505], ["Sn", 0.5056, 0.6839, 0.9396], ["O", 0.9835, 0.5214, 0.7986], ["O", 0.8735, 0.1994, 0.9614], ["O", 0.4853, 0.5086, 0.9631], ["O", 0.1295, 0.3246, 0.6206], ["O", 0.1903, 0.7336, 0.8289], ["Al", 0.6179, 0.0107, 0.7059], ["O", 0.6629, 0.1707, 0.9207], ["O", 0.6105, 0.7203, 0.8584], ["O", 0.0139, 0.3212, 0.9119], ["O", 0.1663, 0.8162, 0.963], ["O", 0.4875, 0.2158, 0.8656], ["Sn", 0.9921, 0.1648, 0.6501], ["Sn", 0.0332, 0.7824, 0.8497], ["Al", 0.8241, 0.7944, 0.9444], ["O", 0.678, 0.8061, 0.963], ["Sn", 0.0584, 0.7202, 0.7853], ["O", 0.4395, 0.9454, 0.7136], ["O", 0.1402, 0.6627, 0.6611], ["O", 0.6738, 0.322, 0.9624], ["O", 0.3342, 0.6409, 0.6185], ["O", 0.4985, 0.8467, 0.9195], ["O", 0.3157, 0.5086, 0.6649], ["O", 0.4566, 0.0973, 0.7634], ["O", 0.1447, 0.1238, 0.6733], ["O", 0.1768, 0.2984, 0.96], ["Al", 0.4892, 0.3295, 0.634], ["O", 0.7243, 0.3941, 0.7589], ["O", 0.0243, 0.0161, 0.6221], ["Sn", 0.8585, 0.0761, 0.7873], ["O", 0.6331, 0.0184, 0.8697], ["O", 0.4914, 0.4886, 0.6209], ["O", 0.8543, 0.2492, 0.7744], ["O", 0.0092, 0.5376, 0.6191], ["O", 0.9483, 0.9729, 0.9614], ["Al", 0.975, 0.7274, 0.7192], ["O", 0.964, 0.8031, 0.9225], ["Sn", 0.6266, 0.1738, 0.842], ["O", 0.6817, 0.7103, 0.9165], ["Sn", 0.214, 0.417, 0.8935], ["O", 0.8248, 0.0545, 0.9098], ["O", 0.8794, 0.5037, 0.9152], ["O", 0.9975, 0.8166, 0.6608], ["Sn", 0.6561, 0.9856, 0.6429], ["O", 0.3315, 0.172, 0.6215], ["O", 0.3514, 0.7021, 0.9606], ["Al", 0.8251, 0.4692, 0.8804], ["O", 0.8344, 0.9626, 0.6589], ["O", 0.3653, 0.209, 0.964], ["O", 0.0469, 0.428, 0.7291], ["O", 0.857, 0.6902, 0.621], ["O", 0.8537, 0.6704, 0.9631], ["O", 0.6933, 0.1612, 0.7287], ["Sn", 0.8437, 0.3429, 0.9398], ["O", 0.1665, 0.7526, 0.9165], ["Al", 0.3289, 0.0934, 0.8481], ["Sn", 0.0475, 0.0704, 0.7142], ["O", 0.6561, 0.8078, 0.6208], ["O", 0.1574, 0.8393, 0.6186], ["O", 0.7519, 0.8817, 0.8001], ["O", 0.0551, 0.1631, 0.7968], ["Sn", 0.8983, 0.2377, 0.7312], ["O", 0.49, 0.8113, 0.6649], ["O", 0.2833, 0.1993, 0.8315], ["O", 0.936, 0.0889, 0.7484], ["O", 0.6342, 0.3348, 0.6201], ["O", 0.301, 0.6594, 0.7094], ["Sn", 0.3093, 0.9516, 0.7409], ["O", 0.8349, 0.1447, 0.6227], ["O", 0.9902, 0.3191, 0.839], ["O", 0.6913, 0.0737, 0.816], ["O", 0.9423, 0.704, 0.7555], ["O", 0.8813, 0.78, 0.8692], ["O", 0.9919, 0.5145, 0.9613], ["Sn", 0.0005, 0.1454, 0.938], ["O", 0.1154, 0.2419, 0.8722], ["O", 0.3083, 0.9814, 0.671], ["O", 0.8372, 0.5732, 0.7074], ["O", 0.4612, 0.7849, 0.8251], ["O", 0.6749, 0.0967, 0.6752], ["O", 0.6784, 0.6933, 0.6674], ["Al", 0.8394, 0.8098, 0.6454], ["Sn", 0.7093, 0.7602, 0.7072], ["Al", 0.3265, 0.8421, 0.9408], ["O", 0.6248, 0.5995, 0.7314], ["Sn", 0.156, 0.5063, 0.6392], ["Al", 0.6397, 0.007, 0.9071], ["O", 0.1461, 0.1185, 0.918]]}, "definitions": "The barrier for holes is the channel's valence edge less the insulator's, and that for electrons is the insulator's conduction edge less the channel's. By our own rule, the glass's valence edge passes over one filled level for every 20 anions, which in oxides usually puts it 0.2 to 0.7 eV under the highest, and with nitrogen can put it further. Its conduction edge passes over up to as many empty levels that are spread over fewer than ten atoms.", "run_times": ["r²SCAN and HSE06 on the channel's crystal (4 atoms): 11 s on 16 vCPUs (Intel Xeon).", "melt, quench and vibrations of the glass with PET-MAD, 6 runs (112 atoms): 1,920 to 2,768 s each on 4 vCPUs (AMD EPYC).", "r²SCAN relaxation of the glass in the DFT code, 6 runs (112 atoms): 139 to 294 s each on 16 vCPUs (AMD EPYC, Intel Xeon).", "levels of the glass in the DFT code, once with HSE06 and twice with dielectric-dependent PBE0, 6 runs (112 atoms): 239 to 422 s each on 16 vCPUs (AMD EPYC, Intel Xeon).", "melt and quench of the insulator on the channel with PET-MAD, 10 runs (303 atoms): 1,075 to 1,761 s each on 16 vCPUs (AMD EPYC).", "r²SCAN relaxation of the stack in the DFT code, 10 runs (393 atoms): 393 to 1,209 s each on 16 vCPUs (Intel Xeon)."]}